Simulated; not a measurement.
{"formula": "KCr(C2O4)2·2H2O", "space_group": "C2/m", "property": "refractive index and optical absorption", "method": {"name": "r²SCAN+U by independent particles, moved to HSE06's gap, without excitons, local fields, phonons or spin–orbit coupling", "program": "dft", "known_error": "We have no test on magnets, and in our tests on 54 other crystals with direct gaps over 1.2 eV, it missed the refractive index measured below the gap by 3% on average."}, "notes": ["In a magnet one shift for all transitions is crude, and those within an ion's own shell, which colour many such crystals, are missing.", "The onsets share the error of HSE06's gap. In our tests on 44 magnetic insulators of 3d metals, HSE06 missed the measured gap, mostly an edge of absorption, by 0.7 eV on average, and was usually too wide.", "Coordinates of k are in the reciprocal axes of the conventional cell.", "The remaining notes are on the crystal's structure and ground state.", "In our tests on oxides, the gap in r²SCAN with a U missed measured ones by 0.5 eV on average, and was about as often too wide as too narrow.", "r²SCAN+U can choose the wrong magnetic order, or give one to a crystal that really has none."], "caution": "The crystal's structure or ground state is in some doubt; see the notes after the results.", "structure": {"cell": {"a": 6.593, "b": 7.164, "c": 9.932, "beta": 91.36}, "sites": [["K", "2a", 0, 0, 0], ["Cr", "2d", 0, 0.5, 0.5], ["H", "8j", 0.1503, 0.1129, 0.4013], ["C", "8j", 0.1298, 0.3915, 0.2466], ["O", "4i", 0.2085, 0, 0.4449], ["O", "8j", 0.0624, 0.3194, 0.3574], ["O", "8j", 0.1907, 0.3032, 0.1512]], "relaxed_in": "r²SCAN+U (U = 1 eV on Cr)", "starting_structure": "a measured one from the Crystallography Open Database"}, "values": {"refractive_index_at_long_wavelengths": 1.59, "electronic_permittivity": 2.52, "refractive_index_at_589_nm": 1.61, "refractive_index_at_589_nm_by_polarisation": {"at 23° from a": 1.44, "along b": 1.58, "at 22° from c": 1.78}, "birefringence_at_long_wavelengths": 0.317, "birefringence_at_589_nm": 0.342, "abbe_number": 42, "onset_of_direct_absorption_at_1_per_μm_eV": 5.27, "onset_above_band_gap_eV": 0.28, "onset_of_direct_absorption_at_10_per_μm_eV": 5.47, "direct_absorption_at_589_nm_per_μm": 0, "efficiency_of_an_ideal_solar_cell_0.5_μm_thick_by_direct_absorption_percent": 0.0}, "ground_state": {"method": "r²SCAN+U", "program": "dft", "energy_above_hull_meV_per_atom": 54, "magnetic_order": "ferromagnetic", "kind_of_order_is_decided_in_this_method": false}, "notes_on_the_results": {"notes": ["Every transition is moved up by 1.42 eV, which makes the least direct gap 5.13 eV, as in HSE06. The band gap in HSE06 is 4.99 eV, and without a phonon or the flip of a spin nothing is absorbed between the two.", "The transition across r²SCAN+U's least direct gap, at a point near k = (0.08, 1, −0.41), is weak: its Kane energy 2|p|²/m is 0.02 eV, as a mean over polarisations. The first transition at that point whose mean Kane energy is 1 eV or more lies 1.22 eV higher.", "Some polarisation reaches 1 per μm at 5.25 eV, and at 5.45 eV all of them do, a spread of 0.20 eV. The first polarisation lies at 25° from c and the last along b, 90° apart.", "Up to 12 eV, the mean ε₂, smoothed, has 7 peaks, of which the lowest in energy and the most prominent are 0.82 at 5.6 eV, 2.0 at 6.4 eV, 2.6 at 7.0 eV and 2.9 at 9.7 eV.", "The remaining notes are on the crystal's structure and ground state.", "The magnetic order is undecided, since the lowest states are too close to rank with confidence.", "The gap depends on the order: in r²SCAN+U and on the same k-points, another state, with opposed spins and no net moment, has a gap that is 0.08 eV wider."]}, "run_times": {"this_property": ["HSE06 single point with band energies (20 atoms, 30 k-points, bands at 6 k-points, spin-polarised): 30 s on 16 vCPUs (AMD EPYC).", "r²SCAN+U single point with independent-particle optics, 2 runs (20 atoms, 180 k-points, spin-polarised): 33 s (1 k-point for the optics, 38 empty bands) and 7.1 min (59 empty bands) on 16 vCPUs (AMD EPYC).", "Together these used 2.2 vCPU-hours."]}}